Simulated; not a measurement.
{"formula": "BaLu2O4", "space_group": "Pnma", "property": "surface energy and band edges", "of": {"face": "(0 0 1)", "termination": "O, with BaO at 0.78 Å beneath it as cut"}, "method": {"name": "r²SCAN on a slab, with HSE06 for the band edges that are marked so", "program": "dft", "known_error": "In our tests on ten faces, ionisation energies were on average 0.4 eV off in HSE06 and 0.8 in r²SCAN, and up to 1.1 and 1.7 too low (MgO), and seven faces' affinities 0.3 and 0.4 eV off on average, and up to 0.9 and 1.2; the surface energy is untested."}, "notes": ["Those differ slightly, which adds to the error of any difference between the runs, and can by itself fail a check.", "The band edges are the crystal's own, and leave out the face's states in the gap.", "The cut breaks 17.2 Ba–O (2.88 to 2.91 Å) and 5.7 Lu–O (2.26 Å) bonds per nm², for the two new faces together.", "The slab is bare and stoichiometric. A learned potential (PET-OMat) chose its cut and starting positions, from which r²SCAN relaxed it, with its middle held. A reconstruction may have been missed.", "The remaining notes are on the crystal's structure and ground state.", "The gap in r²SCAN is typically 20 to 30% too narrow, by our tests."], "caution": "The crystal's structure or ground state is in some doubt; see the notes after the results.", "structure": {"cell": {"a": 10.299, "b": 3.379, "c": 11.93}, "sites": [["Ba", "4c", 0.2463, 0.25, 0.1499], ["Lu", "4c", 0.0724, 0.25, 0.3897], ["Lu", "4c", 0.0782, 0.25, 0.8921], ["O", "4c", 0.07, 0.25, 0.5738], ["O", "4c", 0.2908, 0.25, 0.8461], ["O", "4c", 0.3866, 0.25, 0.5179], ["O", "4c", 0.4804, 0.25, 0.2825]], "relaxed_in": "r²SCAN", "starting_structure": "a calculated one from the Materials Project", "slab": {"atoms": 56, "thickness_A": 23.9, "surface_cell": {"a": 3.38, "b": 10.3, "gamma": 90.0}}}, "values": {"surface_energy_J_per_m2": 1.01, "ionisation_energy_eV": 4.81, "electron_affinity_eV": 1.27, "ionisation_energy_hse06_eV": 5.64, "electron_affinity_hse06_eV": 0.95, "gap_at_face_eV": 2.9, "filled_surface_states_above_valence_top_eV": 0.25, "empty_surface_states_below_conduction_bottom_eV": 0.4, "tensile_surface_stress_averaged_over_directions_N_per_m": 0.0, "outer_atoms_move_out_from_slab_middle_A": {"O": -0.24}}, "ground_state": {"method": "r²SCAN", "program": "dft", "energy_above_hull_meV_per_atom": 0, "magnetic_order": "none"}, "notes_on_the_results": {"notes": ["The remaining notes are on the crystal's structure and ground state.", "Learned potentials relaxed some other structures of this formula and put them higher, and DFT didn't calculate them, so one may still be lower."]}, "run_times": {"this_property": ["The learned potential PET-OMat, first guess at the structure, which DFT may not use (28 atoms): 10 s on 4 vCPUs (AMD EPYC).", "The learned potential PET-OMat, screening and relaxations of candidate slabs, 4 runs: from 51 s (at most 128 atoms, 1 face) to 11 min (at most 128 atoms, 13 faces) on 16 vCPUs, summing to 18 min.", "r²SCAN relaxation in a fixed cell, 6 runs (cell with vacuum): from 24 s (28 atoms, 10 k-points, 6 steps) to 3.0 min (84 atoms, 33 k-points, 8 steps) on 16 vCPUs (AMD EPYC), summing to 8.6 min.", "r²SCAN relaxation in a fixed cell (56 atoms, 6 k-points, cell with vacuum, 6 steps): 5 s on one H100 GPU.", "r²SCAN single point, 4 runs (28 atoms): from 20 s (36 k-points) to 51 s (12 k-points, cell with vacuum) on 4 vCPUs, summing to 2.1 min.", "r²SCAN single point, 10 runs: from 14 s (56 atoms, 18 k-points) to 2.9 min (84 atoms, 64 k-points, cell with vacuum) on 16 vCPUs (AMD EPYC), summing to 11 min.", "r²SCAN single point with band energies, 3 runs (cell with vacuum): from 81 s (56 atoms, 12 k-points, bands at 23 k-points) to 4.2 min (84 atoms, 64 k-points, bands at 23 k-points) on 16 vCPUs (AMD EPYC), summing to 9.2 min.", "r²SCAN single point with band energies, 2 runs (28 atoms, bands at 1 k-point): 16 s (12 k-points) and 20 s (24 k-points) on 4 vCPUs (AMD EPYC).", "HSE06 single point (28 atoms, 12 k-points): 16 s on 16 vCPUs (AMD EPYC 9R45).", "HSE06 single point, 2 runs (cell with vacuum): 7.8 min (28 atoms, 8 k-points) and 59 min (56 atoms, 4 k-points) on 16 vCPUs (AMD EPYC).", "HSE06 single point, unfinished (56 atoms, 12 k-points, cell with vacuum): 20 h on 16 vCPUs (AMD EPYC).", "Together these used 351 vCPU-hours and 5 s of an H100.", "These runs were for 4 cuts of its faces together."]}}